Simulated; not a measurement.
{"case": "H as an interstitial at the interface of In₀.₅Al₀.₅P on In₀.₅Ga₀.₅P(001)", "method": "The results below are calculated by density functional theory, and not measured. Each follows the name of its functional. The learned potential PET-MAD relaxed 142 starting structures. From its lowest, the roomiest holes, forms found in other regions and displacements of the best, r²SCAN in our DFT code (PAW, 500 eV, Gaussian smearing of 0.1 eV) relaxed 37 to 0.02 eV/Å on a shifted 3×3 k-mesh, and gave the listed sites' values on 7×7. The cell keeps the clean superlattice's size. HSE06, also in our DFT code, ran on the whole cell at r²SCAN's structures. Its value is its difference from r²SCAN on 2×2, added to r²SCAN's. Taking that on 2×2 with another shift instead moves the energies and shifts that are given by up to 0.04 eV. Band edges are the bulk crystal's in the same functional, placed in the cell by the potential at its atoms. A site has spin only where a moment is given, but HSE06 also allows it on the others that have no wide gap. Nothing has spin–orbit coupling.", "check_against_measurements": "Eight partition energies, of B, P and As between Si or Ge and SiGe and of Be and Zn at junctions on GaAs and InP, were compared with values worked out from measured concentrations, after scaling to the measured alloy where that differed. r²SCAN had the preferred side right in all eight and missed them by 0.05 eV (root mean square), and HSE06 by 0.07 eV, against 0.12 eV for guessing no preference. Arsenic was tested only against Ge, and the values on Si are means over two ordered alloys, of which that with 25% Ge gave P no preference. No measurement tested the segregation energies to the interface itself, the shifts, the offsets, any interstitial, any other dopant or host, or any other sort of junction.", "numerical_checks": "In 13 cases at such junctions, r²SCAN single points in VASP came within 0.02 eV of our DFT code's for one segregation energy each and any shift, and a finer k-mesh moved those by up to 0.02 eV. A longer search found no lower site for that energy. In eight more, with Li, Na, Cu, Br, Tl, Pb, Sc and Cd, r²SCAN in VASP came within 0.03 eV.", "limits": "This is one ordered interface at 0 K, with one dopant atom in each cell. It has no steps, dislocations, vacancies, clusters or second phases, which can dominate a real sample, and nothing tests whether so much of the dopant would dissolve.", "interface": "Calculated figures here are r²SCAN's, unless another method is named. The cell is a coherent (001) superlattice of 28 Å of In₀.₅Ga₀.₅P and 28 Å of In₀.₅Al₀.₅P, in the zinc-blende structure, at r²SCAN's lattice constant of In₀.₅Ga₀.₅P (a = 5.679 Å). The In₀.₅Al₀.₅P is compressed by 0.1% in the plane. The In₀.₅Ga₀.₅P is an ordered stand-in for the random alloy, in which every P has two In and two Ga neighbours. Its cations have the CuAu order, along an axis in the interface's plane. The In₀.₅Al₀.₅P is an ordered stand-in for the random alloy, in which every P has two In and two Al neighbours. Its cations have the CuAu order, along an axis in the interface's plane. The two crystals share a plane of P at each interface, which is counted with the crystal below it. The atoms and the period were relaxed in r²SCAN from the ideal lattice's sites. No intermixed or stepped interface was tried, and there are no dislocations.", "definitions": "The segregation energy is that of the cell with H on the lowest site found at the interface, less that with it on the lowest found in one side's interior, both as an interstitial. It is negative where the dopant prefers the interface, which reaches from about 3.5 Å under the boundary to 3.6 Å over it. The boundary is the height at which In₀.₅Ga₀.₅P, below, meets In₀.₅Al₀.₅P. The energies in sites count from that lowest site at the interface. Every cell is neutral and has one dopant, so in an interior too the dopants form a sheet. Its carriers can pass to the other side, 1 to 2 nm away, so that reference isn't a bulk crystal's at a set Fermi level. The shift is the rise that the dopant gives to the bands of In₀.₅Al₀.₅P against those of In₀.₅Ga₀.₅P, from the electrostatic potential at each side's deep atoms, followed along its slope to the boundary. Only one of the cell's two interfaces is doped. An offset is the edge of In₀.₅Al₀.₅P less that of In₀.₅Ga₀.₅P. It wasn't tried in place of In, Ga, P or Al, where it may lie lower.", "warnings": ["There is no value at a lower density, so how far the results are from a lone dopant's is untested."], "dopant_density_in_1e14_per_cm2": 1.55, "segregation_energy_eV": {"from the interior of In₀.₅Ga₀.₅P": {"r2SCAN": 0.02, "HSE06": 0.05}, "from the interior of In₀.₅Al₀.₅P": {"r2SCAN": -0.08, "HSE06": -0.03}}, "band_offset_shift_eV": {"r2SCAN": -0.02, "HSE06": -0.02}, "lowest_site_at_the_interface": {"relaxed_in": "r2SCAN", "place": "the interface", "sort": "as an interstitial", "height_over_the_boundary_A": -2.2, "neighbours": "1 P at 1.56 Å and 1 Ga at 1.76 Å", "moment_muB": {"r2SCAN": 1.0}}, "partition_energy_eV": {"inside In₀.₅Al₀.₅P less inside In₀.₅Ga₀.₅P": {"r2SCAN": 0.1, "HSE06": 0.08}}, "band_offsets_eV": {"r2SCAN": {"clean": {"valence": -0.23, "conduction": 0.32}, "doped": {"valence": -0.25, "conduction": 0.3}}, "HSE06": {"clean": {"valence": -0.23, "conduction": 0.28}, "doped": {"valence": -0.25, "conduction": 0.26}}}, "sites": [{"relaxed_in": "r2SCAN", "place": "the interior of In₀.₅Ga₀.₅P", "sort": "as an interstitial", "height_over_the_boundary_A": -16.0, "neighbours": "1 P at 1.47 Å", "moment_muB": {"r2SCAN": 1.0}, "counts_as_the_interface": false, "energy_eV": {"r2SCAN": -0.02, "HSE06": -0.05}}, {"relaxed_in": "r2SCAN", "place": "the interior of In₀.₅Ga₀.₅P", "sort": "as an interstitial", "height_over_the_boundary_A": -14.8, "neighbours": "1 P at 1.56 Å and 1 Ga at 1.76 Å", "moment_muB": {"r2SCAN": 1.0}, "counts_as_the_interface": false, "energy_eV": {"r2SCAN": -0.01}}, {"relaxed_in": "r2SCAN", "place": "the interface", "sort": "as an interstitial", "height_over_the_boundary_A": -3.5, "neighbours": "1 P at 1.56 Å and 1 Ga at 1.76 Å", "moment_muB": {"r2SCAN": 1.0}, "counts_as_the_interface": true, "energy_eV": {"r2SCAN": 0.01, "HSE06": 0.01}, "band_offset_shift_eV": {"r2SCAN": 0.0, "HSE06": 0.01}}, {"relaxed_in": "r2SCAN", "place": "the interface", "sort": "as an interstitial", "height_over_the_boundary_A": -2.2, "neighbours": "1 P at 1.56 Å and 1 Ga at 1.76 Å", "moment_muB": {"r2SCAN": 1.0}, "counts_as_the_interface": true, "energy_eV": {"r2SCAN": 0.0, "HSE06": 0.0}, "band_offset_shift_eV": {"r2SCAN": -0.02, "HSE06": -0.02}}, {"relaxed_in": "r2SCAN", "place": "the interface", "sort": "as an interstitial", "height_over_the_boundary_A": -1.7, "neighbours": "1 P at 1.46 Å", "moment_muB": {"r2SCAN": 1.0}, "counts_as_the_interface": true, "energy_eV": {"r2SCAN": 0.07}, "band_offset_shift_eV": {"r2SCAN": -0.02}}, {"relaxed_in": "r2SCAN", "place": "the interface", "sort": "as an interstitial", "height_over_the_boundary_A": 1.1, "neighbours": "1 P at 1.48 Å", "moment_muB": {"r2SCAN": 1.0}, "counts_as_the_interface": true, "energy_eV": {"r2SCAN": 0.08}, "band_offset_shift_eV": {"r2SCAN": -0.02}}, {"relaxed_in": "r2SCAN", "place": "the interior of In₀.₅Al₀.₅P", "sort": "as an interstitial", "height_over_the_boundary_A": 12.5, "neighbours": "1 P at 1.49 Å", "moment_muB": {"r2SCAN": 1.0}, "counts_as_the_interface": false, "energy_eV": {"r2SCAN": 0.08, "HSE06": 0.03}}, {"relaxed_in": "r2SCAN", "place": "the interior of In₀.₅Al₀.₅P", "sort": "as an interstitial", "height_over_the_boundary_A": 13.1, "neighbours": "1 P at 1.49 Å", "moment_muB": {"r2SCAN": 1.0}, "counts_as_the_interface": false, "energy_eV": {"r2SCAN": 0.08}}], "change_in_an_electrons_potential_energy": {"about": "In r²SCAN, with the dopant on that lowest site: the median over the other atoms in slices of 4 Å, against the deep atoms of In₀.₅Ga₀.₅P.", "height_over_the_boundary_A": [-26, -22, -18, -14, -10, -6, -1, 2, 6, 10, 14, 18, 22, 26, 28], "eV": [0.0, 0.0, 0.0, 0.0, 0.0, -0.03, -0.06, -0.03, -0.02, -0.01, -0.01, -0.01, -0.01, -0.01, 0.0]}, "structures": {"about": "Cartesian positions in Å, both relaxed in r²SCAN. The doped one has the lowest site at the interface, and began from PET-MAD's relaxed structure. Atoms count from 1.", "cell": [[8.032, 0.0, 0.0], [0.0, 8.032, 0.0], [0.0, 0.0, 56.7948]], "boundary_z": 27.65, "clean": ["In 0.000 -0.001 0.709", "In 4.016 4.017 0.709", "Ga 4.015 0.001 0.718", "Ga 0.000 4.015 0.718", "P 2.092 -0.088 2.131", "P 6.108 3.928 2.131", "P 5.939 0.087 2.131", "P 1.923 4.103 2.131", "In 2.006 2.008 3.546", "In 6.024 6.024 3.546", "Ga 2.008 6.024 3.549", "Ga 6.022 2.008 3.549", "P 4.099 1.923 4.965", "P 0.085 5.938 4.965", "P 3.931 6.111 4.965", "P -0.088 2.094 4.965", "In -0.001 0.000 6.382", "In 4.013 4.017 6.383", "Ga 4.015 0.001 6.382", "Ga -0.002 4.016 6.383", "P 2.093 -0.084 7.800", "P 6.108 3.932 7.800", "P 5.936 0.088 7.800", "P 1.920 4.103 7.800", "In 2.003 2.009 9.218", "In 6.021 6.026 9.218", "Ga 2.006 6.026 9.217", "Ga 6.019 2.010 9.217", "P 4.098 1.927 10.635", "P 0.083 5.941 10.635", "P 3.927 6.114 10.635", "P -0.090 2.097 10.635", "In -0.005 0.003 12.053", "In 4.010 4.020 12.053", "Ga 4.011 0.005 12.052", "Ga -0.005 4.019 12.052", "P 2.089 -0.079 13.470", "P 6.104 3.936 13.470", "P 5.933 0.092 13.470", "P 1.916 4.108 13.471", "In 2.001 2.014 14.888", "In 6.017 6.030 14.887", "Ga 2.002 6.031 14.888", "Ga 6.017 2.014 14.887", "P 4.095 1.931 16.305", "P 0.079 5.945 16.305", "P 3.924 6.118 16.305", "P -0.093 2.101 16.305", "In -0.006 0.007 17.723", "In 4.009 4.025 17.724", "Ga 4.009 0.009 17.723", "Ga -0.008 4.023 17.723", "P 2.088 -0.077 19.141", "P 6.103 3.939 19.141", "P 5.931 0.095 19.140", "P 1.914 4.110 19.140", "In 2.003 2.016 20.559", "In 6.019 6.033 20.559", "Ga 2.002 6.032 20.558", "Ga 6.018 2.016 20.558", "P 4.097 1.931 21.976", "P 0.081 5.945 21.976", "P 3.924 6.117 21.976", "P -0.092 2.100 21.976", "In -0.002 0.006 23.395", "In 4.012 4.024 23.395", "Ga 4.012 0.008 23.391", "Ga -0.005 4.022 23.392", "P 2.093 -0.081 24.811", "P 6.108 3.936 24.811", "P 5.933 0.088 24.809", "P 1.916 4.102 24.810", "In 2.009 2.010 26.233", "In 6.024 6.029 26.233", "Ga 2.007 6.026 26.224", "Ga 6.024 2.011 26.223", "P 4.107 1.921 27.649", "P 0.090 5.936 27.649", "P 3.925 6.110 27.648", "P -0.090 2.093 27.648", "In 0.003 -0.001 29.070", "In 4.018 4.015 29.071", "Al 4.018 -0.002 29.066", "Al 0.001 4.014 29.065", "P 2.102 -0.095 30.490", "P 6.117 3.923 30.490", "P 5.936 0.083 30.490", "P 1.918 4.098 30.490", "In 2.013 2.001 31.914", "In 6.028 6.019 31.915", "Al 2.011 6.017 31.911", "Al 6.028 2.003 31.911", "P 4.112 1.911 33.335", "P 0.095 5.926 33.335", "P 3.929 6.106 33.335", "P -0.086 2.091 33.335", "In 0.005 -0.007 34.757", "In 4.020 4.008 34.758", "Al 4.022 -0.008 34.756", "Al 0.004 4.008 34.757", "P 2.104 -0.099 36.179", "P 6.119 3.917 36.179", "P 5.939 0.081 36.179", "P 1.922 4.098 36.180", "In 2.014 1.999 37.602", "In 6.029 6.015 37.602", "Al 2.014 6.016 37.601", "Al 6.029 1.999 37.601", "P 4.112 1.910 39.024", "P 0.096 5.926 39.024", "P 3.931 6.107 39.024", "P -0.085 2.091 39.024", "In 0.004 -0.007 40.446", "In 4.019 4.009 40.446", "Al 4.021 -0.008 40.447", "Al 0.003 4.009 40.446", "P 2.103 -0.096 41.868", "P 6.117 3.920 41.868", "P 5.938 0.085 41.869", "P 1.921 4.101 41.868", "In 2.010 2.003 43.290", "In 6.026 6.019 43.291", "Al 2.010 6.019 43.290", "Al 6.027 2.003 43.291", "P 4.109 1.914 44.712", "P 0.092 5.930 44.712", "P 3.928 6.111 44.713", "P -0.088 2.096 44.714", "In 0.000 -0.004 46.135", "In 4.015 4.013 46.134", "Al 4.017 -0.002 46.135", "Al 0.000 4.014 46.135", "P 2.098 -0.090 47.557", "P 6.114 3.926 47.557", "P 5.935 0.091 47.558", "P 1.918 4.107 47.557", "In 2.007 2.008 48.979", "In 6.024 6.025 48.979", "Al 2.008 6.024 48.980", "Al 6.024 2.009 48.980", "P 4.106 1.918 50.401", "P 0.090 5.934 50.402", "P 3.926 6.117 50.402", "P -0.091 2.101 50.402", "In 0.000 0.001 51.822", "In 4.015 4.017 51.822", "Al 4.016 0.002 51.826", "Al -0.001 4.018 51.826", "P 2.096 -0.091 53.247", "P 6.112 3.926 53.247", "P 5.935 0.094 53.246", "P 1.919 4.109 53.246", "In 2.008 2.009 54.666", "In 6.023 6.026 54.666", "Al 2.007 6.025 54.671", "Al 6.024 2.010 54.672", "P 4.102 1.918 56.089", "P 0.085 5.933 56.088", "P 3.929 6.115 56.088", "P -0.087 2.098 56.088"], "doped": ["In -0.068 0.092 0.712", "In 3.948 4.108 0.712", "Ga 3.947 0.091 0.721", "Ga -0.069 4.107 0.721", "P 2.023 -0.005 2.131", "P 6.039 4.011 2.131", "P 5.871 0.171 2.130", "P 1.855 4.187 2.129", "In 1.937 2.090 3.542", "In 5.953 6.106 3.542", "Ga 1.936 6.104 3.545", "Ga 5.953 2.088 3.546", "P 4.029 1.994 4.958", "P 0.014 6.010 4.958", "P 3.859 6.182 4.957", "P -0.157 2.167 4.957", "In -0.073 0.071 6.371", "In 3.942 4.087 6.372", "Ga 3.941 0.069 6.371", "Ga -0.074 4.086 6.373", "P 2.020 -0.024 7.786", "P 6.035 3.992 7.786", "P 5.864 0.147 7.783", "P 1.848 4.164 7.787", "In 1.932 2.068 9.200", "In 5.948 6.085 9.199", "Ga 1.931 6.084 9.201", "Ga 5.947 2.065 9.197", "P 4.026 1.971 10.613", "P 0.008 5.990 10.614", "P 3.854 6.162 10.615", "P -0.165 2.143 10.611", "In -0.080 0.051 12.030", "In 3.941 4.065 12.025", "Ga 3.937 0.049 12.031", "Ga -0.083 4.062 12.023", "P 2.013 -0.044 13.443", "P 6.031 3.971 13.444", "P 5.859 0.129 13.448", "P 1.841 4.138 13.430", "In 1.926 2.051 14.855", "In 5.943 6.063 14.860", "Ga 1.924 6.053 14.843", "Ga 5.943 2.049 14.864", "P 4.016 1.958 16.274", "P 0.011 5.962 16.266", "P 3.838 6.130 16.259", "P -0.164 2.131 16.277", "In -0.067 0.024 17.673", "In 3.932 4.049 17.697", "Ga 3.916 0.017 17.664", "Ga -0.080 4.050 17.699", "P 2.013 -0.052 19.109", "P 6.027 3.950 19.111", "P 5.848 0.071 19.045", "P 1.842 4.138 19.124", "In 1.925 2.040 20.537", "In 5.940 6.057 20.520", "Ga 1.927 6.064 20.537", "Ga 5.931 1.969 20.451", "P 4.053 1.920 21.905", "P -0.004 5.980 21.951", "P 3.856 6.166 21.961", "P -0.217 2.057 21.885", "In -0.057 0.030 23.410", "In 4.008 4.026 23.289", "Ga 3.963 0.053 23.401", "Ga -0.174 3.989 23.252", "P 2.048 -0.067 24.832", "P 6.034 4.042 24.811", "P 5.882 0.198 24.827", "P 1.809 3.729 24.447", "In 1.945 2.001 26.259", "In 6.004 6.152 26.254", "Ga 2.036 6.307 26.526", "Ga 5.967 2.135 26.246", "P 4.049 2.101 27.678", "P 0.020 6.139 27.757", "P 3.997 6.340 27.806", "P -0.142 2.268 27.676", "In -0.077 0.208 29.161", "In 3.976 4.187 29.132", "Al 4.013 0.230 29.178", "Al -0.043 4.187 29.124", "P 2.053 0.096 30.544", "P 6.075 4.095 30.555", "P 5.896 0.311 30.619", "P 1.874 4.275 30.544", "In 1.966 2.185 31.980", "In 5.979 6.200 31.971", "Al 1.963 6.203 31.962", "Al 5.989 2.214 32.021", "P 4.056 2.102 33.413", "P 0.048 6.108 33.389", "P 3.877 6.288 33.389", "P -0.119 2.284 33.419", "In -0.044 0.170 34.816", "In 3.963 4.200 34.826", "Al 3.968 0.172 34.815", "Al -0.040 4.200 34.827", "P 2.052 0.074 36.238", "P 6.067 4.097 36.237", "P 5.887 0.255 36.233", "P 1.871 4.281 36.249", "In 1.959 2.173 37.655", "In 5.975 6.192 37.658", "Al 1.960 6.194 37.665", "Al 5.975 2.173 37.652", "P 4.058 2.075 39.073", "P 0.039 6.093 39.079", "P 3.878 6.274 39.079", "P -0.141 2.256 39.073", "In -0.053 0.159 40.496", "In 3.965 4.171 40.493", "Al 3.965 0.157 40.496", "Al -0.053 4.171 40.493", "P 2.046 0.058 41.913", "P 6.062 4.072 41.913", "P 5.881 0.239 41.914", "P 1.865 4.253 41.911", "In 1.954 2.154 43.332", "In 5.970 6.169 43.331", "Al 1.953 6.169 43.330", "Al 5.969 2.153 43.333", "P 4.051 2.055 44.751", "P 0.035 6.070 44.749", "P 3.870 6.251 44.749", "P -0.145 2.235 44.750", "In -0.057 0.135 46.168", "In 3.959 4.152 46.168", "Al 3.958 0.134 46.168", "Al -0.058 4.150 46.168", "P 2.040 0.035 47.587", "P 6.056 4.051 47.587", "P 5.876 0.216 47.586", "P 1.860 4.232 47.586", "In 1.948 2.132 49.004", "In 5.964 6.149 49.005", "Al 1.947 6.147 49.005", "Al 5.964 2.131 49.005", "P 4.045 2.032 50.424", "P 0.029 6.048 50.424", "P 3.865 6.230 50.423", "P -0.151 2.214 50.423", "In -0.062 0.114 51.840", "In 3.954 4.130 51.840", "Al 3.953 0.112 51.843", "Al -0.063 4.128 51.843", "P 2.033 0.013 53.261", "P 6.049 4.028 53.261", "P 5.872 0.196 53.260", "P 1.856 4.212 53.260", "In 1.943 2.111 54.676", "In 5.959 6.127 54.676", "Al 1.942 6.126 54.681", "Al 5.958 2.109 54.681", "P 4.036 2.011 56.095", "P 0.020 6.027 56.095", "P 3.864 6.208 56.094", "P -0.153 2.192 56.094", "H 1.909 4.903 25.475"]}, "run_times": ["r²SCAN relaxation in our DFT code, 32 runs (160 to 161 atoms): 151 to 657 s each on 16 vCPUs (AMD EPYC).", "search of the dopant's sites with the learned potential PET-MAD (160 atoms): 349 s on 16 vCPUs (AMD EPYC).", "r²SCAN relaxation in our DFT code, 10 runs (161 atoms): 281 to 554 s each on 32 vCPUs (AMD EPYC).", "r²SCAN single point in our DFT code, 8 runs (161 atoms): 470 to 1,371 s each on 60 vCPUs (AMD EPYC, Intel Xeon).", "r²SCAN single point in our DFT code (160 atoms): 320 s on 32 vCPUs (AMD EPYC).", "r²SCAN single point in our DFT code, 15 runs (160 to 161 atoms): 44 to 250 s each on 16 vCPUs (AMD EPYC).", "HSE06 single point in our DFT code (160 atoms): 191 s on 16 vCPUs (AMD EPYC).", "HSE06 single point in our DFT code, 10 runs (160 to 161 atoms): 75 to 263 s each on 32 vCPUs (AMD EPYC).", "r²SCAN band edges of a bulk crystal in our DFT code, 4 runs (8 atoms): 6 to 13 s each on 16 vCPUs (AMD EPYC).", "HSE06 band edges of a bulk crystal in our DFT code, 2 runs (8 atoms): 25 to 29 s each on 16 vCPUs (AMD EPYC)."]}